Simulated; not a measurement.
{"formula": "CaNiN", "space_group": "P4/mmm", "property": "electric field gradients and quadrupole couplings", "method": {"name": "r²SCAN", "program": "our DFT code", "known_error": "In our tests on 74 crystals, none a known magnet or with a U, 83 quadrupole couplings lay typically 10% from the measured ones, but small ones can be far off, and in four salts with nearly degenerate d orbitals Fe's Mössbauer splittings were mostly 1.6 to 3 times too large."}, "notes": ["The gradients are for atoms at rest. Vzz is the tensor's principal value of largest size. A coupling is the size of eQVzz/h, for the isotope's tabulated quadrupole moment Q (Stone, IAEA, INDC(NDS)-0833, 2021).", "The gradient at Ni is less sure than the known error says. In our repeats of gradients over 0.3 × 10²¹ V/m² that passed our other checks, our DFT code's and VASP's sizes differed by over a quarter at 17 of 48 sites of Ni and 12 of 44 of Ir, against 4% of all others.", "The remaining notes are on the crystal's structure and ground state.", "r²SCAN can choose the wrong magnetic order, or give one to a crystal that really has none."], "caution": "The crystal's structure or ground state is in some doubt; see the notes after the results.", "values": {"sites": {"Ca": {"Vzz_1e21_V_per_m2": 6.09, "asymmetry": 0.0, "isotope": "43Ca", "quadrupole_coupling_size_MHz": 6.01, "highest_NQR_line_MHz": 1.29}, "Ni": {"Vzz_1e21_V_per_m2": -2.57, "asymmetry": 0.0, "isotope": "61Ni", "quadrupole_coupling_size_MHz": 10.1, "highest_NQR_line_MHz": 5.03}, "N": {"Vzz_1e21_V_per_m2": -1.97, "asymmetry": 0.0, "Vzz_axis": "along c (towards a neighbouring Ni)", "isotope": "14N", "quadrupole_coupling_size_MHz": 0.975, "highest_NQR_line_MHz": 0.731}}}, "structure": {"cell": {"a": 3.559, "c": 3.515}, "sites": [["Ca", "1a", 0, 0, 0], ["Ni", "1d", 0.5, 0.5, 0.5], ["N", "1c", 0.5, 0.5, 0]], "relaxed_in": "r²SCAN", "starting_structure": "a calculated one from the Alexandria database"}, "ground_state": {"method": "r²SCAN", "program": "our DFT code", "energy_above_hull_meV_per_atom": null, "magnetic_order": "antiferromagnetic"}, "notes_on_the_results": {"notes": ["By Löwdin's projections, N's p orbital along the axis of Vzz holds 1.48 electrons, and the two across it 1.44 each on average. These counts move charge from anions to cations, so they compare only between sites with like neighbours, and to about 0.03 electron. In our tests an imbalance of under 0.2 electron followed the gradient poorly.", "The gradients are those of the magnetic state, whose order, uneven filling of the orbitals or slight distortion can give a site a gradient or an asymmetry that the structure's symmetry forbids. Where it makes a site's atoms differ, the largest is given. Vzz runs from −1.97 to −1.48 at N and from +5.58 to +6.09 at Ca. An NQR line leaves out the hyperfine field of that order, which would split it.", "The remaining notes are on the crystal's structure and ground state.", "The crystal lies at least 23 meV per atom above another structure of this formula, a measured one (COD 1005001) in space group P4_2/mmc.", "Calculated moments can open a gap as narrow as this crystal's in one that is really a metal, as r²SCAN's do in TaSe₂, though a real gap may also be wider.", "Along its straight Ni–N chains the spins run two up and two down, with 0.47 μB within each Ni atom's sphere.", "Its energy above the hull isn't given, since the listed energies of the other structures of this formula come from searches without this order's period of four Ni atoms."]}, "run_times": {"this_property": ["Our DFT code, r²SCAN single point with electric field gradients (12 atoms, 243 k-points, spin-polarised): 23 s on 4 vCPUs (Intel Xeon).", "Our DFT code, r²SCAN single point (12 atoms, 243 k-points, spin-polarised): 30 s on 4 vCPUs (Intel Xeon).", "Together these used 3.5 vCPU-minutes."]}}